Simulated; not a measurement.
{"formula": "Pd(AsF6)Br", "space_group": "P1", "property": "effective masses", "method": {"name": "r²SCAN+rVV10 without spin–orbit coupling or phonons, as the bare bands' conductivity masses, averaged over each edge's carriers at 300 K", "program": "The DFT code and BoltzTraP2 26.3.1"}, "notes": ["A carrier's mass is the harmonic mean over directions.", "The distance to the next band is the least at one k-point, among the states within 0.1 eV of the edge.", "Values are capped at 50 mₑ. A heavier mass is only rough, and the interpolation's noise can make it far too light.", "Coordinates of k are in the reciprocal axes of the conventional cell."], "caution": "Some of these results are doubtful; see the notes after them.", "values": {"electron_mass_mₑ": 0.27, "electron_masses_by_direction_mₑ": {"along a": 0.092, "at 8° from the normal to the ac plane": 19, "at 3° from the normal to the ab plane": 34}, "electron_mass_within_layers_mₑ": 0.18, "electron_density_of_states_mass_mₑ": 3.0, "effective_density_of_conduction_states_at_300_K_per_cm3": 1.3e+20, "conduction_bottom_at": "zone-boundary point k = (0, 0.5, −0.5)", "distance_to_the_next_conduction_band_eV": 2.97, "hole_mass_mₑ": 2.8, "hole_masses_by_direction_mₑ": {"along a": 0.97, "at 3° from c": 43, "at 3° from the normal to the ac plane": "over 50"}, "hole_mass_within_layers_mₑ": 1.9, "hole_density_of_states_mass_mₑ": 11, "effective_density_of_valence_states_at_300_K_per_cm3": 8.6e+20, "valence_top_at": "zone-boundary point k = (0.5, 0, 0)", "distance_to_the_next_valence_band_eV": 0.28}, "structure": {"cell": {"a": 4.672, "b": 5.031, "c": 6.169, "alpha": 101.35, "beta": 90.06, "gamma": 103.2}, "sites": [["Pd", "1a", 0, 0, 0], ["As", "1a", 0.9807, 0.4736, 0.5078], ["Br", "1a", 0.4732, 0.8816, 0.0449], ["F", "1a", 0.0633, 0.1659, 0.3379], ["F", "1a", 0.103, 0.3787, 0.7392], ["F", "1a", 0.3261, 0.6609, 0.4771], ["F", "1a", 0.6368, 0.2888, 0.5459], ["F", "1a", 0.8555, 0.5563, 0.2725], ["F", "1a", 0.9075, 0.789, 0.6722]], "relaxed_in": "r²SCAN+rVV10", "starting_structure": "a calculated one from the Alexandria database"}, "ground_state": {"method": "r²SCAN+rVV10", "program": "dft", "energy_above_hull_meV_per_atom": 92, "magnetic_order": "none"}, "notes_on_the_results": {"notes": ["Holes, whose edge lies at the zone-boundary point k = (0.5, 0, 0): 0.97 mₑ along a, 42.8 at 3° from c and 520 at 3° from the normal to the ac plane, with a harmonic mean of 2.83. Within the layers the mass runs from 0.97 mₑ along a to 69 at 9° from [011], with a harmonic mean of 1.91, or 1.90 with the heavier counted as 50. Their density-of-states mass, with all bands and valleys, is 10.6 mₑ. At the edge's own wavevector, the next band lies 0.63 eV lower. Among the states within 0.1 eV of the edge, that vertical distance falls to about 0.28 eV.", "The gap of these bands, 0.28 eV, is well under HSE06's with spin–orbit coupling, 1.38, so a light band's mass is probably too light.", "The interpolation failed our checks on a uniform k-mesh of 384 points, so these masses are from one of 1,056, with any finer points near the band edges.", "The remaining notes are on the crystal's structure and ground state.", "In r²SCAN+rVV10, a gap as narrow as this crystal's is often half the real one, or less."], "on_the_method": {"known_error": "These bands' gap is far from HSE06's, which our tests don't cover, and a light band's mass can then be off by a factor of two or more."}}, "run_times": {"this_property": ["r²SCAN+rVV10 single point with band energies, 10 runs (9 atoms, 160 k-points): from 17 s (bands at 320 k-points) to 40 s (bands at 804 k-points) on 16 vCPUs (Intel Xeon), summing to 4.0 min.", "r²SCAN+rVV10 single point with band energies, 2 runs (9 atoms, 160 k-points, bands at 1 k-point): 28 s each on 4 vCPUs (Intel Xeon).", "BoltzTraP2, band interpolation and Boltzmann transport (9 atoms, 3 bands, 737 irreducible k-points): 12 s on 4 vCPUs (AMD EPYC).", "BoltzTraP2, band interpolation and Boltzmann transport (9 atoms, 3 bands, 2,078 irreducible k-points): 83 s on 32 vCPUs (AMD EPYC).", "Together these used 1.9 vCPU-hours."]}}